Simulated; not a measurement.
{"formula": "AuTi4N3", "space_group": "P6_3/mmc", "property": "Mössbauer parameters", "of": {"nucleus": "197Au"}, "method": {"name": "r²SCAN", "program": "dft", "known_error": "Those of linear gold(I) were 11 to 38% too small, and those of square-planar gold(III) up to 1.9 mm/s off, most of all where the measured one is near zero."}, "notes": ["Spin–orbit coupling is left out, which can move the gradients at and beside Au. In our tests it moved some heavy elements' by next to nothing, and Bi's in Bi₂Se₃ by over half.", "The line was fitted to shifts from −1.47 to +2.45 mm/s, so one outside that range may be further off."], "values": {"sites": {"Au": {"isomer_shift_mm_per_s": null, "quadrupole_splitting_mm_per_s": -3.55, "Vzz_1e21_V_per_m2": -33.5, "asymmetry": 0, "Vzz_axis": "along c"}}}, "structure": {"cell": {"a": 3.001, "c": 23.362}, "sites": [["Au", "2c", "1/3", "2/3", 0.25], ["Ti", "4e", 0, 0, 0.1531], ["Ti", "4f", "1/3", "2/3", 0.0533], ["N", "2a", 0, 0, 0], ["N", "4f", "1/3", "2/3", 0.6053]], "relaxed_in": "r²SCAN", "starting_structure": "a calculated one from the Open Quantum Materials Database"}, "ground_state": {"method": "r²SCAN", "program": "dft", "energy_above_hull_meV_per_atom": 23, "magnetic_order": "none"}, "notes_on_the_results": {"notes": ["The parameters are for atoms at rest. Velocities are for the γ ray of 77.3 keV. The splitting has the sign of eQVzz, for the ground level's tabulated quadrupole moment Q of +547 mb (Stone, IAEA, INDC(NDS)-0833, 2021).", "At Au the isomer shift comes out as +3.27 mm/s.", "By Löwdin's projections in the DFT code, Au's d orbitals hold 9.60 electrons, and dxy + dx²−y² − (dxz + dyz)/2 − dz² is +0.07, with z along the axis of Vzz. These counts move charge from anions to cations, so they compare only between sites with like neighbours, and to about 0.03 electron. A positive imbalance makes Vzz more positive, but uneven p orbitals, which aren't counted, often outweigh it.", "The isomer shift is against a source in Pt, from the density at the nucleus by a straight line that is fitted to the measured shifts of 12 sites. It misses those by nearly a fifth of their range, so the shift isn't given as a value."]}, "run_times": {"this_property": ["r²SCAN single point with electric field gradients (16 atoms, 1,323 k-points): 81 s on 4 vCPUs (Intel Xeon).", "r²SCAN single point with electric field gradients on a coarser k-mesh as a check (16 atoms, 768 k-points): 46 s on 4 vCPUs (Intel Xeon).", "r²SCAN single point (16 atoms, 867 k-points): 10 s on 16 vCPUs (AMD EPYC).", "Together these used 11 vCPU-minutes."]}}